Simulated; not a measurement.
{"formula": "Cu3SbSe4", "space_group": "I-42m", "property": "the elastic constants, and the bulk, shear and Young's moduli", "method": {"name": "small strains, starting from the crystal as relaxed in r²SCAN", "program": "our DFT code", "run_in": "r²SCAN", "as_run": ["Our DFT code strained the relaxed crystal, in r²SCAN."], "in_general": "The cell is strained slightly along each independent direction, its atoms are relaxed, and the elastic constants are read from the stresses, in the ground state's own method and magnetic order. The moduli are Hill's means for a dense polycrystal at 0 K. They say how a perfect crystal gives at first, and nothing of when it yields or breaks. Our DFT code, VASP or ABINIT gives the forces and stresses, and our own scripts fit the constants to them. Outside our DFT code they also relax the atoms, and they correct VASP's stress for its cutoff."}, "notes": ["Our DFT code strained the relaxed crystal, in r²SCAN."], "structure": {"cell": {"a": 5.664, "c": 11.286}, "sites": [["Cu", "2a", 0, 0, 0], ["Cu", "4d", 0, 0.5, 0.25], ["Sb", "2b", 0, 0, 0.5], ["Se", "8i", 0.2343, 0.2343, 0.1337]], "relaxed_in": "r²SCAN", "starting_structure": "a measured one from the Crystallography Open Database"}, "values": {"bulk_modulus_in_GPa": 65, "shear_modulus_in_GPa": 24, "Young's_modulus_in_GPa": 63}, "notes_on_the_results": {"notes": ["Elastic constants in GPa (atoms relaxed under strains of about 2%, x along a and y in the plane of a and b): C₁₁ = 85.7, C₁₂ = 55.6, C₁₃ = 55.4, C₃₃ = 84.5, C₄₄ = 32.8, C₆₆ = 31.3.", "A polycrystal, by Hill's mean: bulk modulus 65.4 GPa, shear modulus 23.7 GPa, Young's modulus 63.4 GPa, Poisson's ratio 0.34."]}, "run_times": {"this_calculation": ["Our DFT code, r²SCAN relaxation in a fixed cell for the elastic constants, 4 runs (8 atoms, 12×12×12 k-mesh): from 2.1 min (5 steps) to 8.4 min (6 steps) on 16 vCPUs, summing to 22 min."]}}